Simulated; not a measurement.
{"formula": "Sr2SiSe4", "space_group": "P2_1/m", "property": "band gap under pressure", "method": {"name": "r²SCAN+rVV10, from cells of slightly less and more volume with the shape and atoms relaxed, at 0 K", "program": "dft", "known_error": "In our tests of r²SCAN on nine mostly stiff crystals without moments, the gap's dE/d ln V was on average 1.0 eV from the measured one and its dE/dP 7 meV per GPa, though a soft crystal's error per GPa can be many times that."}, "notes": ["The remaining notes are on the crystal's structure and ground state.", "The gap in r²SCAN+rVV10 is typically 20 to 30% too narrow, by our tests."], "caution": "Some of these results are doubtful; see the notes after them.", "values": {"gap_slope_with_pressure_meV_per_GPa": null, "gap_slope_with_log_volume_eV": null, "least_direct_gap_slope_with_log_volume_eV": -0.29, "hydrostatic_bulk_modulus_GPa": 36.7}, "structure": {"cell": {"a": 6.883, "b": 6.933, "c": 8.482, "beta": 108.1}, "sites": [["Sr", "2e", 0.2237, 0.25, 0.0531], ["Sr", "2e", 0.2669, 0.25, 0.5685], ["Si", "2e", 0.7793, 0.25, 0.2009], ["Se", "2e", 0.5873, 0.25, 0.3757], ["Se", "2e", 0.6071, 0.25, 0.9261], ["Se", "4f", 0.003, 0.0035, 0.7389]], "relaxed_in": "r²SCAN+rVV10", "starting_structure": "a calculated one from the Alexandria database"}, "ground_state": {"method": "r²SCAN+rVV10", "program": "dft", "energy_above_hull_meV_per_atom": 0, "band_gap_eV": 2.65, "magnetic_order": "none"}, "notes_on_the_results": {"notes": ["With 2% less and more volume (steps of 0.02 in ln V), and the shape and atoms relaxed, the pressure changes by +0.77 and −0.69 GPa, which is a bulk modulus of 36.7 GPa. Each 1% of volume changes a by 0.34%, b by 0.37% and c by 0.27%, and the angles too.", "The r²SCAN+rVV10 gap changes by −36 meV when squeezed and by +17 meV when stretched. Those make no single slope, as the bottom of the conduction bands moves to another k-point when stretched. The squeezed side alone gives a dE/d ln V of 1.81 eV and the stretched side 0.84, and neither counts as a result.", "The least direct gap changes by +3 meV when squeezed and by −9 meV when stretched, so its dE/d ln V is −0.29 eV and its dE/dP is 8.0 meV per GPa. The two sides differ, so that slope is rough.", "A slope of under 1 eV in the volume is within the method's error, so even its sign is unsure."]}, "run_times": {"this_property": ["r²SCAN+rVV10 relaxation in a fixed cell, 9 runs (14 atoms, 96 k-points): from 17 s (3 steps) to 30 s (5 steps) on 16 vCPUs (AMD EPYC), summing to 3.5 min.", "r²SCAN+rVV10 single point with band energies, 3 runs (14 atoms, 24 k-points): from 9 s (bands at 51 k-points) to 11 s (bands at 50 k-points) on 16 vCPUs (AMD EPYC), summing to 30 s.", "Together these used 65 vCPU-minutes."]}}